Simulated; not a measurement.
{"formula": "CsTa3O6(SeO3)2", "space_group": "P-3m1", "property": "relaxed structure and formation energy", "method": {"name": "r²SCAN", "program": "dft", "known_error": "On oxides and halides in our tests, it missed measured formation enthalpies by 0.07 eV per atom and volumes by 1% on average. Its competing phases and elements may have used one too. Put on one zero, their energies agreed within 0.13 meV per atom in nine of ten, but about one magnetic run in fifty ended in another state."}, "notes": ["The values with spin–orbit coupling rest on a further run, with no atom moved. All the others leave it out.", "The hull is built from a list of measured and predicted phases of these elements, in the same method. Most of those were relaxed by a learned potential and then loosely by DFT, which in a few left the potential's cell as it was.", "In our tests the cohesive energies of 22 transition metals missed by 0.4 eV per atom on average, and a compound carries its elements' errors in proportion.", "A label such as Ta1 counts that element's sites, in the structure's order.", "The formation energy is relative to bcc Cs, bcc Ta, trigonal Se and O₂ molecules.", "Our list of phases has no other structure of this formula, so none was compared.", "In a wide-gap oxide of Ti, V, Nb, Ta, Mo or W, the gap in r²SCAN is typically 0 to 15% below the measured edge of absorption, by our tests."], "caution": "Some of these results are doubtful; see the notes after them.", "values": {"formation_energy_eV_per_atom": -2.321, "energy_above_hull_meV_per_atom": 0, "cohesive_energy_eV_per_atom": 5.86, "band_gap_eV": 3.16, "gap_is_direct": true, "least_direct_gap_eV": 3.16, "density_g_per_cm3": 5.99, "volume_Å3_per_atom": 15.8, "magnetic_order": "none", "formation_energy_with_spin_orbit_eV_per_atom": -2.317, "band_gap_with_spin_orbit_eV": 3.08, "least_direct_gap_with_spin_orbit_eV": 3.08, "dimensions_of_bonding": 3, "is_polar": false, "nearest_neighbours_Å": {"Se–O": 1.72, "Ta–O": 1.88, "Cs–O": 3.35}, "neighbours": {"Cs": "12 O at 3.35 Å", "Ta1": "6 O at 1.97 Å [TaO₆ octahedron]", "Ta2": "6 O (3 at 1.88 and 3 at 2.14 Å) [TaO₆ octahedron, uneven bonds, angles 85 to 96°]", "Se": "3 O at 1.72 Å [SeO₃ trigonal pyramid]", "O1": "2 Ta at 1.88 and 1.97 Å (175° apart)", "O2": "1 Se at 1.72 Å, 1 Ta at 2.14 Å (Se–O–Ta 114°) and 2 Cs at 3.35 Å"}, "shortest_distances_of_other_pairs_Å": {"Ta–Ta": 3.84}, "lowest_mixture_of_other_formulas": [{"formula": "Ta2O3(SeO3)2", "space_group": "P2_1/c", "share_of_atoms": 0.632, "formation_energy_eV_per_atom": -2.035, "structure_is_by_analogy": true}, {"formula": "Cs3Ta5O14", "space_group": "Pbam", "share_of_atoms": 0.306, "formation_energy_eV_per_atom": -2.985, "structure_is_from": "the Materials Project"}, {"formula": "Cs2Se2O5", "space_group": "Pbca", "share_of_atoms": 0.062, "formation_energy_eV_per_atom": -1.366, "structure_is_by_analogy": true}], "energy_above_that_mixture_meV_per_atom": -37}, "measured": ["Measured at an unlisted temperature: a = 5.515 Å and c = 10.571 Å (Cao et al., Inorganic Chemistry, 2015; COD 4343180). The relaxed volume is 2.1% larger. In the measured cell, the relaxed fractional coordinates put every atom within 0.03 Å of its measured place.", "Measured: volume 15.47 Å³/atom (293 K, diffraction)."], "structure": {"cell": {"a": 5.549, "c": 10.662}, "sites": [["Cs", "1a", 0, 0, 0], ["Ta", "1b", 0, 0, 0.5], ["Ta", "2d", "1/3", "2/3", 0.3016], ["Se", "2d", "1/3", "2/3", 0.7501], ["O", "6i", 0.1658, 0.8342, 0.3918], ["O", "6i", 0.4925, 0.5075, 0.8233]], "relaxed_in": "r²SCAN", "before_relaxation": {"source": "a measured one from the Crystallography Open Database", "space_group": "P-3m1", "cell": {"a": 5.515, "c": 10.571}, "sites": [["Cs", "1a", 0, 0, 0], ["Ta", "1b", 0, 0, 0.5], ["Ta", "2d", "1/3", "2/3", 0.3004], ["Se", "2d", "1/3", "2/3", 0.7527], ["O", "6i", 0.166, 0.834, 0.3913], ["O", "6i", 0.4934, 0.5066, 0.8253]]}}, "notes_on_the_results": {"notes": ["A learned potential took the relaxation's first steps, and DFT finished it. Its relaxation looked for no distortion of lower symmetry, except any that an order of spins or orbitals brings. A separate calculation of its harmonic phonons, in the same method, gave an imaginary mode. That may mean that the crystal would distort at 0 K. These values are for the structure as given.", "Through its 6 O, Ta1 shares corners with 6 Ta (Ta–O–Ta 175°). Through its 6 O, Ta2 shares corners with 3 Ta (Ta–O–Ta 175°) and 3 Se. Through its 3 O, Se shares corners with 3 Ta. That count leaves out Cs.", "The relaxed crystal is itself among the listed phases, and the Materials Project or the COD lists a sample in its space group.", "No moments survive from a start with parallel spins.", "The band gap is direct, at Γ."]}, "run_times": {"relaxation_and_ground_state": ["r²SCAN single point, 3 runs (18 atoms): from 6 s (36 k-points) to 17 s (196 k-points) on 4 vCPUs (Intel Xeon), summing to 38 s.", "r²SCAN relaxation (18 atoms, 48 k-points, 6 steps): 15 s on 4 vCPUs (Intel Xeon).", "r²SCAN single point with band energies (18 atoms, 48 k-points, bands at 51 k-points): 6 s on 16 vCPUs (Intel Xeon).", "r²SCAN single point with band energies (18 atoms, 48 k-points, bands at 3 k-points): 8 s on 4 vCPUs (Intel Xeon).", "r²SCAN+SOC single point with band energies (18 atoms, 36 k-points, bands at 7 k-points): 15 s on 16 vCPUs (AMD EPYC).", "Together these used 9.7 vCPU-minutes."]}}